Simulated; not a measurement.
{"formula": "GaZr2Te4", "space_group": "C2/m", "property": "orbital make-up of the electronic states", "method": {"name": "r²SCAN+rVV10, with Löwdin's projections of the states", "program": "our DFT code", "known_error": "In our tests on 61 crystals, our DFT code and VASP agreed within 0.05 eV on a centre and 1 point on a share nine times in ten, but another choice of orbitals often changes a share by 10 to 60% of itself, and typically moves a centre by 0.1 eV, or by 0.3 for an early metal's d and 0.7 for a metal's p."}, "notes": ["Our DFT code projects the states on free atoms' orbitals, made orthogonal by Löwdin's method, and our own script averages over energy, so counts and shares are approximate.", "A shell's centre is the mean energy of the middle 80% of its filled states, over all its element's atoms, and its marks are the means around their 10% and 90% points. Its count includes its share of the bonds, so a formally empty shell has one too.", "Energies are from the Fermi level, and states are counted down to −17 eV. A shell may have gaps between its marks, so its centre is a mean and needn't be a level. Weight in a distant band can pull a mark far out, and the centre too.", "Densities of states are of both spins, and are converged to about 5%, except beside narrow peaks and in dips. Those at the Fermi level are averaged over about 0.1 eV, so beside a steep edge they take in its tail.", "The rest of the states lies in shells that aren't named, such as most elements' outer s, or in no orbital, as between the atoms. Most metals' empty p shells aren't projected on, so their neighbours' counts and shares take in part of that weight.", "These states are calculated without spin–orbit coupling, which would split Te 5p."], "structure": {"cell": {"a": 16.99, "b": 3.985, "c": 6.904, "beta": 113.48}, "sites": [["Ga", "2a", 0, 0, 0], ["Zr", "4i", 0.2533, 0, 0.26], ["Te", "4i", 0.1326, 0, 0.4673], ["Te", "4i", 0.3631, 0, 0.0273]], "relaxed_in": "r²SCAN+rVV10", "starting_structure": "a calculated one from the Alexandria database"}, "values": {"filled_shells": {"Ga 4s": {"electrons_per_atom": 1.8, "centre_eV": -4.53, "lower_mark_eV": -7.5, "upper_mark_eV": -1.1}, "Ga 4p": {"electrons_per_atom": 1.3, "centre_eV": null, "lower_mark_eV": null, "upper_mark_eV": -1.7}, "Zr 4d": {"electrons_per_atom": 2.9, "centre_eV": -2.86, "lower_mark_eV": null, "upper_mark_eV": -0.5}, "Te 5s": {"electrons_per_atom": 1.7, "centre_eV": -11.56, "lower_mark_eV": -12.2, "upper_mark_eV": -9.2}, "Te 5p": {"electrons_per_atom": 4.4, "centre_eV": -3.14, "lower_mark_eV": -5.0, "upper_mark_eV": -1.5}}, "states_at_the_fermi_level_per_eV_per_atom": 0.39, "mean_states_per_eV_per_atom_in_ranges_from_the_fermi_level": {"−1.5 to 0 eV": 0.34, "−0.3 to 0 eV": 0.33, "0 to 0.3 eV": 0.46, "0 to 1.5 eV": 0.59}, "shares_at_the_fermi_level_percent": {"Zr 4d": 72, "Te 5p": 16, "Ga 4p": 6, "Ga 4s": 2, "Te 5s": 1, "the rest": 4}, "states_at_the_fermi_level_per_eV_per_atom_of_its_element": {"Ga 4s": 0.046, "Ga 4p": 0.16, "Zr 4d": 0.97, "Te 5s": 0.006, "Te 5p": 0.11}}, "ground_state": {"method": "r²SCAN+rVV10", "program": "our DFT code", "energy_above_hull_meV_per_atom": 108, "magnetic_order": "none"}, "notes_on_the_results": {"notes": ["Part of Ga 4p lies far down, among the s bands, which pull its lower mark down to −11.8 eV, and can pull its centre too, which comes out at −5.15 eV, so neither is given as a value.", "Part of Zr 4d lies far down, among the s bands, which pull its lower mark down to −7.5 eV, so that isn't given as a value.", "Within 1.5 eV of the Fermi level the density of states, per eV and atom and averaged over about 0.1 eV, is highest (0.75) at +0.55 eV. It stays above half of that from −0.08 to +0.72 eV. Within 1.5 eV of the Fermi level it is lowest (0.20) at −0.65 eV."]}, "run_times": {"this_property": ["Our DFT code, r²SCAN+rVV10 single point with density of states (7 atoms, 486 k-points, 3,179-point k-mesh for the density of states): 58 s on 16 vCPUs (AMD EPYC)."]}}